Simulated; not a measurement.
{"series": "Ions by the loss of allyl from Mo(allyl)ₙ, in the gas", "what_changes": "the number of allyl ligands, n", "about": "These values are gathered from the members' own records, and the series may have further members that aren't given here. A pair of members is compared in the methods that have both. The methods disagree on it if two put it in opposite orders, each by more than any stated margin, and it's otherwise too close to tell if one is within that margin. Signs are counted likewise. A percentage is null where the mean size is within the margin. Agreement between methods doesn't show that they're right.", "quantities": [{"quantity": "the threshold at 0 K of dissociative attachment, with the electron on what is lost, in eV", "methods_and_checks": ["A threshold is the least energy that an electron has to bring for the parts at rest, with no barrier or resonance calculated, and a negative one means that the step gives out energy. Single points in PySCF, in a triple-zeta basis with diffuse functions (quadruple zeta for CCSD(T)), on ωB97X-D3(BJ) structures, with a shared spin–orbit shift and, unless the value is vertical, zero-point energy. A member may never have been made. Each ion has the lowest form that any start reached. Other isomers weren't searched for, and may lie lower. Thresholds of attachment aren't checked against measurements."], "members": [{"member": "e⁻ + Mo(allyl) → Mo + allyl⁻", "ωB97M-V": 1.28, "PBE0-D3(BJ)": 1.32, "r²SCAN-D4": 1.24, "B2GP-PLYP-D3(BJ)": 1.54, "CCSD(T)": 1.35}, {"member": "e⁻ + Mo(allyl)2 → Mo(allyl) + allyl⁻", "note": "The quintet of Mo(allyl)2 lies too close to its triplet to be sure of its spin.", "ωB97M-V": 2.67, "PBE0-D3(BJ)": 2.72, "r²SCAN-D4": 2.7, "B2GP-PLYP-D3(BJ)": 2.87, "CCSD(T)": 2.81}, {"member": "e⁻ + Mo(allyl)3 → Mo(allyl)2 + allyl⁻", "note": "The quintet of Mo(allyl)2 lies too close to its triplet to be sure of its spin.", "ωB97M-V": 2.21, "PBE0-D3(BJ)": 2.12, "r²SCAN-D4": 2.11, "B2GP-PLYP-D3(BJ)": 2.34}], "agreement": {"margin": 0.05, "all methods": {"on_each_member's_sign": {"agree": 3, "disagree": 0}, "on_each_pair's_order": {"agree": 3, "disagree": 0}}, "PBE0-D3(BJ) against ωB97M-V": {"on_each_member's_sign": {"agree": 3, "disagree": 0}, "on_each_pair's_order": {"agree": 3, "disagree": 0}, "mean_difference": 0.0, "mean_absolute_difference_as_percent_of_the_mean_size": 2.9, "mean_absolute_difference_in_changes_between_members_as_percent_of_their_mean_size": 10.1}, "r²SCAN-D4 against ωB97M-V": {"on_each_member's_sign": {"agree": 3, "disagree": 0}, "on_each_pair's_order": {"agree": 3, "disagree": 0}, "mean_difference": -0.0367, "mean_absolute_difference_as_percent_of_the_mean_size": 2.8, "mean_absolute_difference_in_changes_between_members_as_percent_of_their_mean_size": 9.4}, "B2GP-PLYP-D3(BJ) against ωB97M-V": {"on_each_member's_sign": {"agree": 3, "disagree": 0}, "on_each_pair's_order": {"agree": 3, "disagree": 0}, "mean_difference": 0.197, "mean_absolute_difference_as_percent_of_the_mean_size": 9.6, "mean_absolute_difference_in_changes_between_members_as_percent_of_their_mean_size": 9.4}, "CCSD(T) against ωB97M-V": {"on_each_member's_sign": {"agree": 2, "disagree": 0}, "on_each_pair's_order": {"agree": 1, "disagree": 0}, "mean_difference": 0.105, "mean_absolute_difference_as_percent_of_the_mean_size": 5.3, "mean_absolute_difference_in_changes_between_members_as_percent_of_their_mean_size": 5.0}}}, {"quantity": "the threshold at 0 K of dissociative ionisation, in eV", "methods_and_checks": ["A threshold is the least energy that an electron has to bring for the parts at rest, with no barrier or resonance calculated, and a negative one means that the step gives out energy. Single points in PySCF, in a triple-zeta basis with diffuse functions (quadruple zeta for CCSD(T)), on ωB97X-D3(BJ) structures, with a shared spin–orbit shift and, unless the value is vertical, zero-point energy. A member may never have been made. Each ion has the lowest form that any start reached. Other isomers weren't searched for, and may lie lower. The check that follows covers only the members that are marked as within it. On 16 measured thresholds of dissociative ionisation (of halomethanes, three hydrides and three carbonyls), ωB97M-V is off by a mean of 0.25 eV (2.1%), which passes the limit of 3% that was set beforehand, as do its trends."], "members": [{"member": "e⁻ + Mo(allyl) → Mo⁺ + allyl + 2 e⁻", "note": "CCSD(T) is unsure, since its triples move it by 0.65 eV for this value.", "ωB97M-V": 8.68, "PBE0-D3(BJ)": 8.91, "r²SCAN-D4": 9.05, "B2GP-PLYP-D3(BJ)": 8.98, "CCSD(T)": 8.91}, {"member": "e⁻ + Mo(allyl)2 → Mo(allyl)⁺ + allyl + 2 e⁻", "note": "CCSD(T) is unsure, since its triples move it by 0.65 eV for this value. The quintet of Mo(allyl)2 lies too close to its triplet to be sure of its spin.", "ωB97M-V": 9.09, "PBE0-D3(BJ)": 9.14, "r²SCAN-D4": 9.12, "B2GP-PLYP-D3(BJ)": 9.42, "CCSD(T)": 9.35}, {"member": "e⁻ + Mo(allyl)3 → Mo(allyl)2⁺ + allyl + 2 e⁻", "ωB97M-V": 8.86, "PBE0-D3(BJ)": 8.75, "r²SCAN-D4": 8.69, "B2GP-PLYP-D3(BJ)": 9.16}], "agreement": {"margin": 0.05, "all methods": {"on_each_member's_sign": {"agree": 3, "disagree": 0}, "on_each_pair's_order": {"agree": 2, "disagree": 1}}, "PBE0-D3(BJ) against ωB97M-V": {"on_each_member's_sign": {"agree": 3, "disagree": 0}, "on_each_pair's_order": {"agree": 2, "disagree": 1}, "mean_difference": 0.0567, "mean_absolute_difference_as_percent_of_the_mean_size": 1.5, "mean_absolute_difference_in_changes_between_members_as_percent_of_their_mean_size": 82.9}, "r²SCAN-D4 against ωB97M-V": {"on_each_member's_sign": {"agree": 3, "disagree": 0}, "on_each_pair's_order": {"agree": 2, "disagree": 1}, "mean_difference": 0.0767, "mean_absolute_difference_as_percent_of_the_mean_size": 2.1, "mean_absolute_difference_in_changes_between_members_as_percent_of_their_mean_size": 131.7}, "B2GP-PLYP-D3(BJ) against ωB97M-V": {"on_each_member's_sign": {"agree": 3, "disagree": 0}, "on_each_pair's_order": {"agree": 3, "disagree": 0}, "mean_difference": 0.31, "mean_absolute_difference_as_percent_of_the_mean_size": 3.5, "mean_absolute_difference_in_changes_between_members_as_percent_of_their_mean_size": 7.3}, "CCSD(T) against ωB97M-V": {"on_each_member's_sign": {"agree": 2, "disagree": 0}, "on_each_pair's_order": {"agree": 1, "disagree": 0}, "mean_difference": 0.245, "mean_absolute_difference_as_percent_of_the_mean_size": 2.8, "mean_absolute_difference_in_changes_between_members_as_percent_of_their_mean_size": 7.3}}}, {"quantity": "the threshold at 0 K of dissociative attachment, with the electron on what remains, in eV", "methods_and_checks": ["A threshold is the least energy that an electron has to bring for the parts at rest, with no barrier or resonance calculated, and a negative one means that the step gives out energy. Single points in PySCF, in a triple-zeta basis with diffuse functions (quadruple zeta for CCSD(T)), on ωB97X-D3(BJ) structures, with a shared spin–orbit shift and, unless the value is vertical, zero-point energy. A member may never have been made. Each ion has the lowest form that any start reached. Other isomers weren't searched for, and may lie lower. Thresholds of attachment aren't checked against measurements."], "members": [{"member": "e⁻ + Mo(allyl) → Mo⁻ + allyl", "ωB97M-V": 1.15, "PBE0-D3(BJ)": 1.37, "r²SCAN-D4": 1.25, "B2GP-PLYP-D3(BJ)": 1.44, "CCSD(T)": 1.12}, {"member": "e⁻ + Mo(allyl)2 → Mo(allyl)⁻ + allyl", "note": "The quintet of Mo(allyl)2 lies too close to its triplet to be sure of its spin. The triplet of Mo(allyl)⁻ lies too close to its quintet to be sure of its spin.", "ωB97M-V": 2.59, "PBE0-D3(BJ)": 2.47, "r²SCAN-D4": 2.37, "B2GP-PLYP-D3(BJ)": 2.78, "CCSD(T)": 2.57}, {"member": "e⁻ + Mo(allyl)3 → Mo(allyl)2⁻ + allyl", "note": "The methods disagree on the spin of Mo(allyl)2⁻: the doublet is lower in B2GP-PLYP-D3(BJ), by up to 0.05 eV. The relaxed Mo(allyl)2⁻ is taken as the quartet in every method.", "ωB97M-V": 1.85, "PBE0-D3(BJ)": 1.73, "r²SCAN-D4": 1.7, "B2GP-PLYP-D3(BJ)": 2.06}], "agreement": {"margin": 0.05, "all methods": {"on_each_member's_sign": {"agree": 3, "disagree": 0}, "on_each_pair's_order": {"agree": 3, "disagree": 0}}, "PBE0-D3(BJ) against ωB97M-V": {"on_each_member's_sign": {"agree": 3, "disagree": 0}, "on_each_pair's_order": {"agree": 3, "disagree": 0}, "mean_difference": -0.00667, "mean_absolute_difference_as_percent_of_the_mean_size": 8.2, "mean_absolute_difference_in_changes_between_members_as_percent_of_their_mean_size": 23.6}, "r²SCAN-D4 against ωB97M-V": {"on_each_member's_sign": {"agree": 3, "disagree": 0}, "on_each_pair's_order": {"agree": 3, "disagree": 0}, "mean_difference": -0.09, "mean_absolute_difference_as_percent_of_the_mean_size": 8.4, "mean_absolute_difference_in_changes_between_members_as_percent_of_their_mean_size": 22.2}, "B2GP-PLYP-D3(BJ) against ωB97M-V": {"on_each_member's_sign": {"agree": 3, "disagree": 0}, "on_each_pair's_order": {"agree": 3, "disagree": 0}, "mean_difference": 0.23, "mean_absolute_difference_as_percent_of_the_mean_size": 12.3, "mean_absolute_difference_in_changes_between_members_as_percent_of_their_mean_size": 6.9}, "CCSD(T) against ωB97M-V": {"on_each_member's_sign": {"agree": 2, "disagree": 0}, "on_each_pair's_order": {"agree": 1, "disagree": 0}, "mean_difference": -0.025, "mean_absolute_difference_as_percent_of_the_mean_size": 1.3, "mean_absolute_difference_in_changes_between_members_as_percent_of_their_mean_size": 0.7}}}]}